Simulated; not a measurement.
{"formula": "LaIrSi", "space_group": "P6_3/mmc", "property": "optical response and colour of a metal", "method": {"name": "r²SCAN", "program": "dft", "known_error": "In our tests on 21 metals, its reflectance near 633 nm missed the measured one by 4 percentage points in the median, but by 19 to 28 in copper, TiN and AuAl₂, and in an earlier test by 38 in VN."}, "notes": ["The spectrum is that of independent particles, without local fields or spin–orbit coupling. The free electrons' damping isn't calculated, but taken as 0.1 eV. The transitions between bands are smeared by 0.1 eV, and their lifetimes, which would smooth peaks and dips, are left out.", "A reflectance is a flat surface's at normal incidence, and the colour is that of its mirror reflection in daylight. They and ε are means over polarisations. The film is free-standing and has that mean ε, and the sunlight is AM1.5G. The sphere is far smaller than the wavelength, and a value for a range is a mean over photon energy. The dip is the lowest clear local minimum from 390 to 750 nm, and its place is only rough.", "r²SCAN misplaces the f levels of La, so the transitions from or to them are unreliable.", "The lowest plasmon is taken as the first energy at which ε₁ rises through zero with an ε₂ under 2, or under 5 if that zero is sharp. The strongest peak of energy loss can lie far higher. Over 8 eV ε₁ often grazes zero, so the plasmon can be many eV wide, and another zero could have counted. Its energy hasn't been tested against measurement."], "caution": "The crystal's structure or ground state is in some doubt; see the notes after the results.", "values": {"unscreened_plasma_energy_of_free_electrons_eV": 4.3, "least_unscreened_plasma_energy_over_polarisations_eV": 3.44, "polarisation_of_plasmon_and_onset": "across c", "lowest_plasmon_eV": 14.76, "interband_onset_eV": null, "reflectance_percent": {"450 nm": 47, "550 nm": 45, "633 nm": 48, "650 nm": 47}, "permittivity_at_633_nm": {"ε1": -0.13, "ε2": 13}, "dip_in_reflectance": {"wavelength_nm": 530, "reflectance_percent": 43}, "interband_ε2": {"0.5 eV": 48, "0.75 eV": 51, "1 eV": 42, "1.25 eV": 24, "1.5 eV": 15, "2 eV": 14, "3 eV": 13, "5 eV": 6.5}, "plasmonic_quality_−ε1/ε2_at_633_nm": 0.01, "colour_CIELAB": {"L*": 74, "a*": 4, "b*": 0, "C*": 4}, "sunlight_absorbed_by_an_opaque_piece_percent": 42, "daylight_through_a_10_nm_film_percent": 34, "width_of_hyperbolic_range_eV": 0.0, "absorption_of_a_small_sphere_in_water_um2_per_um3": {"400 to 700 nm": 18, "700 to 1350 nm": 6.5}, "mean_interband_ε2_from_800_to_2500_nm": 37}, "structure": {"cell": {"a": 4.129, "c": 8.893}, "sites": [["La", "2a", 0, 0, 0], ["Ir", "2c", "1/3", "2/3", 0.25], ["Si", "2d", "1/3", "2/3", 0.75]], "relaxed_in": "r²SCAN", "starting_structure": "a calculated one from the Alexandria database"}, "ground_state": {"method": "r²SCAN", "program": "dft", "energy_above_hull_meV_per_atom": 83, "magnetic_order": "none"}, "notes_on_the_results": {"notes": ["The free electrons' plasma energy is 4.30 eV (4.7 across c and 3.4 along c). The plasmon is given for light polarised across c, where the crystal conducts best. That polarisation's ε₁ first rises through zero at 2.35 eV, but with an ε₂ of 13 that is too damped to count as a plasmon. The lowest zero that is sharp, or has little loss, is the plasmon at 14.76 eV. By axis, the lowest plasmons are: none under 8 eV (a zero at 2.35 eV is too damped) across c and 4.35 eV (a zero at 1.62 eV is too damped) along c.", "Up to 8 eV, the mean ε₂ of the transitions between bands has a local peak of 7.0 at 5.3 eV. For light polarised across c, the ε₂ of the transitions between bands is already over 1 at 0.3 eV, the lowest energy that is looked at, so no onset is given. A clear window, in which it stays under 1 just above the plasmon, is looked for only where the plasmon lies under 5 eV.", "At 633 nm, by axis, ε is −3.1 + 15i across c and 5.8 + 11i along c. Depending on the polarisation, it reflects 53% across c and 37% along c, a contrast of 16 points.", "Between 0.5 and 5 eV, a small sphere of it in water absorbs with its most prominent peak at 4.00 eV, where its cross-section for each volume is 80 μm² per μm³ and ε is −2.4 + 4.4i for the polarisation that absorbs most. The sphere's plasmon needs ε₁ near −3.5 and a small ε₂.", "From 2.41 eV to 3.44 eV, ε₁ is negative for one polarisation and positive for another, and that is the widest of several such stretches. But to count as hyperbolic it has to be larger in size than ε₂ in both, and no such range is 0.05 eV wide. Within that stretch it comes nearest at 3.06 eV, where ε is −3.3 + 13i across c and 3.4 + 14i along c.", "The remaining notes are on the crystal's structure and ground state.", "The crystal lies 83 meV per atom above another structure of this formula, a measured one (COD 2107015) in space group P2_13."]}, "run_times": {"this_property": ["r²SCAN single point with independent-particle optics (6 atoms, 605 k-points, 105 bands, k·p interpolation between the k-points): 59 s on 4 vCPUs (Intel Xeon)."]}}